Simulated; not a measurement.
{"formula": "Na3Er2PuS6", "space_group": "C2/m", "property": "magnetic ground state among collinear orders", "method": {"name": "r²SCAN", "program": "our DFT code", "known_error": "On compounds of Ce, Yb and the actinides in our tests, it told rightly whether a magnet has a net moment or is an antiferromagnet in 29 of 41, and gave moments to 30 of 43 that have no magnetic order."}, "notes": ["The moments are spins alone, and a site's is that within a sphere whose radius is about 0.4 of its atom's shortest bond.", "The values with spin–orbit coupling rest on a further run, with no atom moved and the spins started along c. All the others leave it out. That run, and the one without it on the same k-points, are VASP's in r²SCAN, since our DFT code can't add it with our PAW files that hold 4f electrons in the core. VASP's hold them there too. A small change in an actinide's spin doesn't show that the coupling matters little.", "Er is calculated as trivalent, with its 4f electrons held in the core, so their moment and levels are left out. Its PAW file is pslibrary's, regenerated with an added f projector that was set by agreement with VASP.", "A partly filled 5f shell has several states in r²SCAN, and a calculation can end in one that is up to 0.1 eV per atom above the lowest, with another gap and another ranking of the magnetic orders.", "The moments on plutonium are the spins alone, without the orbital moment, which opposes the spin and is usually as large or larger. The real moments on plutonium, and their order, may be quite different, or they may vanish. With five 5f electrons plutonium's real moment is about 1 μB at most, and with six it is zero, so a larger spin here doesn't mean a larger real moment.", "r²SCAN puts the filled 5f levels of plutonium too high and the empty ones too low, so the real gap may be much wider than r²SCAN's.", "With spin–orbit coupling a gap in r²SCAN is usually too narrow, so it needn't be nearer the real one than the gap without.", "The ground state's values with spin–orbit coupling are our DFT code's without it, plus the changes that VASP finds in r²SCAN, since our DFT code can't add it with our PAW files that hold 4f electrons in the core."], "caution": "Some of these results are doubtful; see the notes after them.", "values": {"magnetic_order_without_4f_moments": "antiferromagnetic", "kind_of_order_is_decided_in_this_method": false, "net_moment_without_4f_moments_μB_per_formula_unit": 0.0, "site_moments_without_4f_moments_μB": {"Pu": [4.71, -4.71]}, "with_spin_orbit": {"sizes_of_spin_moments_without_4f_moments_μB": {"Pu": 4.55}}, "without_it_on_the_same_k_points": {"sizes_of_spin_moments_without_4f_moments_μB": {"Pu": 4.69}}, "list_of_orders": [{"order": "spins opposed in all of the Pu–Pu pairs at 6.90 Å, none at 6.91 Å and none at 6.99 Å", "energy_meV_per_magnetic_atom": -0.7}, {"order": "spins opposed in all of the Pu–Pu pairs at 6.90 Å, none at 6.91 Å and all at 6.99 Å", "energy_meV_per_magnetic_atom": -0.7}, {"order": "spins opposed in none of the Pu–Pu pairs at 6.90 Å, none at 6.91 Å and all at 6.99 Å", "energy_meV_per_magnetic_atom": -0.5}, {"order": "parallel spins", "energy_meV_per_magnetic_atom": 0}, {"order": "the ground state's order (spins opposed in half of the Pu–Pu pairs at 6.90 Å, all at 6.91 Å and all at 6.99 Å)", "energy_meV_per_magnetic_atom": 0.7}]}, "structure": {"cell": {"a": 6.915, "b": 11.937, "c": 6.992, "beta": 109.24}, "sites": [["Na", "2a", 0, 0, 0], ["Na", "4g", 0, 0.3336, 0], ["Er", "4h", 0, 0.1667, 0.5], ["Pu", "2d", 0, 0.5, 0.5], ["S", "4i", 0.2343, 0, 0.7284], ["S", "8j", 0.2467, 0.3295, 0.7273]], "relaxed_in": "r²SCAN", "starting_structure": "a calculated one from the Alexandria database"}, "ground_state": {"method": "r²SCAN", "program": "our DFT code", "energy_above_hull_meV_per_atom": 3}, "notes_on_the_results": {"notes": ["By their coarse meshes of k-points, the list's energies can be several meV off.", "The magnetic order is undecided, since the lowest states are too close to rank with confidence. One of them has a net moment of 5.0 μB per formula unit, and the values are for another. Spins are opposed in half of the Pu–Pu pairs at 6.90 Å and in all at 6.92 Å. The spins form alternating (1 1 −1) layers, 5.1 Å apart. With its spins parallel, the net moment is 5.00 μB per formula unit, which counts the spin outside the spheres too.", "This is the lowest state found from six collinear starts. The list's distances and energies, per Pu, are from rougher runs with fewer k-points, on the structure relaxed from parallel spins. With the two compared states relaxed and with the full k-points, this state lies 0.3 meV per Pu below parallel spins. The order that is lowest in the list ends 0.1 meV per Pu above this one. In the rougher runs, an opposed order at +0.7 meV per Pu has a gap in r²SCAN that is 0.06 eV wider than parallel spins'. The list leaves out further states, from +0.7 up.", "The ground state's band edges weren't searched for again with spin–orbit coupling, so its gap with that may be too wide."]}}